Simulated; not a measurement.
{"formula": "(C2H6OS)(CHBr3)", "space_group": "Cc", "property": "spin–orbit splittings at the band edges", "method": {"name": "r²SCAN with spin–orbit coupling", "program": "dft", "known_error": "In our tests on 11 semiconductors with no atom heavier than tellurium, r²SCAN's split-off energies were typically 5% under the measured ones (in Carrier and Wei, arXiv:cond-mat/0403409), while its gaps are usually too narrow, and its spin splittings have had only one test against measurement (Sakano et al., arXiv:1205.3005)."}, "notes": ["The bands, and so the gap, were made self-consistent with spin–orbit coupling, with no atom moved.", "Coordinates of k are in the reciprocal axes of the conventional cell.", "The remaining notes are on the crystal's structure and ground state.", "In a crystal of molecules, the gap in r²SCAN+rVV10 was typically 35 to 45% narrower than by G₀W₀ in our tests."], "structure": {"cell": {"a": 7.989, "b": 9.495, "c": 11.307, "beta": 94.44}, "sites": [["C", "4a", 0, 0.0252, 0], ["C", "4a", 0.0113, 0.3519, 0.7683], ["C", "4a", 0.374, 0.1077, 0.7364], ["H", "4a", 0.0359, 0.3653, 0.6754], ["H", "4a", 0.1068, 0.2865, 0.8147], ["H", "4a", 0.2499, 0.0609, 0.7411], ["H", "4a", 0.3728, 0.2184, 0.7612], ["H", "4a", 0.3876, 0.1944, 0.2761], ["H", "4a", 0.4127, 0.438, 0.428], ["H", "4a", 0.4174, 0.0956, 0.6479], ["O", "4a", 0.1891, 0.4178, 0.3251], ["S", "4a", 0.018, 0.4804, 0.3416], ["Br", "4a", 0.1085, 0.1423, 0.4436], ["Br", "4a", 0.1588, 0.1751, 0.0423], ["Br", "4a", 0.3676, 0.4819, 0.1321]], "relaxed_in": "r²SCAN+rVV10", "starting_structure": "a measured one from the Crystallography Open Database"}, "values": {"r²SCAN_gap_without_the_coupling_eV": 3.37, "r²SCAN_gap_with_the_coupling_eV": 3.36, "valence_top_at": "near k = (0, 0.08, 0)", "conduction_bottom_at": "near k = (0.67, 0, −0.25)", "valence_spin_splitting_meV": 3, "valence_spin_splitting_coefficient_α_eV_Å": "under 0.05", "conduction_spin_splitting_meV": 12}, "ground_state": {"method": "r²SCAN+rVV10", "program": "dft", "energy_above_hull_meV_per_atom": 209, "magnetic_order": "none"}, "notes_on_the_results": {"notes": ["Without the coupling, neither edge is a threefold level that lies clear of the other bands, so no split-off energy is given.", "Spins at the valence edge: the band's two branches lie 3.2 meV apart. The edge lies 0.055 Å⁻¹ from Γ, where time reversal makes them meet, and under 1 meV higher than the band there. Near Γ they have no splitting that is linear in k, or one with a coefficient under 0.05 eV Å. The fit gives about 0.029, which is too small to be resolved here.", "Spins at the conduction edge: the band's two branches lie 12 meV apart, with their spins along [0 1 0]. The edge is a valley away from the k-points at which time reversal makes them meet, so it has no linear coefficient.", "The remaining notes are on the crystal's structure and ground state.", "Its volume ends 8% smaller and its cell's c ends 6% shorter than in the measured structure from which it began. The calculation leaves out thermal and zero-point expansion."]}, "run_times": {"this_property": ["r²SCAN single point (30 atoms, 24 k-points): 15 s on 4 vCPUs (AMD EPYC).", "r²SCAN single point (30 atoms, 96 k-points): 12 s on 16 vCPUs (AMD EPYC).", "r²SCAN single point with band energies, 3 runs (30 atoms, 24 k-points): from 8 s (bands at 15 k-points) to 24 s (bands at 79 k-points) on 16 vCPUs (AMD EPYC), summing to 48 s.", "r²SCAN+SOC single point with band energies (30 atoms, 24 k-points, with a search for the band edges over many further k-points): 82 s on 16 vCPUs (AMD EPYC).", "Together these used 39 vCPU-minutes."]}}